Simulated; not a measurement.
{"formula": "PtRhO4", "space_group": "I4_1md", "property": "orbital make-up of the electronic states", "method": {"name": "r²SCAN, with Löwdin's projections of the states", "program": "our DFT code", "known_error": "In our tests on 61 crystals, our DFT code and VASP agreed within 0.05 eV on a centre and 1 point on a share nine times in ten, but another choice of orbitals often changes a share by 10 to 60% of itself, and typically moves a centre by 0.1 eV, or by 0.3 for an early metal's d and 0.7 for a metal's p."}, "notes": ["Our DFT code projects the states on free atoms' orbitals, made orthogonal by Löwdin's method, and our own script averages over energy, so counts and shares are approximate.", "A shell's centre is the mean energy of the middle 80% of its filled states, over all its element's atoms, and its marks are the means around their 10% and 90% points. Its count includes its share of the bonds, so a formally empty shell has one too.", "What a shell has below the lowest energy that is counted, as in the 2s bands of N, O and F, is left out, so its count can be short.", "Energies are from the Fermi level, and states are counted down to −12 eV. A shell may have gaps between its marks, so its centre is a mean and needn't be a level. Weight in a distant band can pull a mark far out, and the centre too.", "Densities of states are of both spins, and are converged to about 5%, except beside narrow peaks and in dips. Those at the Fermi level are averaged over about 0.1 eV, so beside a steep edge they take in its tail.", "The rest of the states lies in shells that aren't named, such as most elements' outer s, or in no orbital, as between the atoms. Most metals' empty p shells aren't projected on, so their neighbours' counts and shares take in part of that weight.", "These states are calculated without spin–orbit coupling, which would split Pt 5d.", "The remaining notes are on the crystal's structure and ground state.", "Without a U, r²SCAN can turn an insulating oxide or halide with moments into a metal.", "The magnetic orders were compared without spin–orbit coupling, which is strong on Rh, and can change which is lowest.", "r²SCAN can give a metal moments that are too large, or that the real one lacks, and can choose the wrong order."], "caution": "The crystal's structure or ground state is in some doubt; see the notes after the results.", "structure": {"cell": {"a": 6.384, "c": 6.258}, "sites": [["Pt", "4a", 0, 0, 0], ["Rh", "4a", 0, 0, 0.4955], ["O", "8b", 0, 0.3062, 0.4987], ["O", "8b", 0, 0.3089, 0.9974]], "relaxed_in": "r²SCAN", "starting_structure": "a calculated one from the Alexandria database"}, "values": {"filled_shells": {"Pt 5d": {"electrons_per_atom": 7.5, "centre_eV": -4.77, "lower_mark_eV": -8.1, "upper_mark_eV": -1.4}, "Rh 4d": {"electrons_per_atom": 7.0, "centre_eV": -3.59, "lower_mark_eV": -7.6, "upper_mark_eV": -0.8}, "O 2p": {"electrons_per_atom": 4.8, "centre_eV": -4.73, "lower_mark_eV": -7.9, "upper_mark_eV": -1.3}}, "states_at_the_fermi_level_per_eV_per_atom": 0.37, "mean_states_per_eV_per_atom_in_ranges_from_the_fermi_level": {"−1.5 to 0 eV": 0.48, "−0.3 to 0 eV": 0.5, "0 to 0.3 eV": 0.27, "0 to 1.5 eV": 0.27}, "shares_at_the_fermi_level_percent": {"O 2p": 51, "Rh 4d": 31, "Pt 5d": 15, "the rest": 2}, "states_at_the_fermi_level_per_eV_per_atom_of_its_element": {"Pt 5d": 0.34, "Rh 4d": 0.68, "O 2p": 0.28}}, "ground_state": {"method": "r²SCAN", "program": "our DFT code", "energy_above_hull_meV_per_atom": 11, "magnetic_order": "ferromagnetic", "kind_of_order_is_decided_in_this_method": false}, "notes_on_the_results": {"notes": ["Within 1.5 eV of the Fermi level the density of states, per eV and atom and averaged over about 0.1 eV, is highest (0.70) at the lower end of that range. Within 1.5 eV of the Fermi level it is lowest (0.22) at +1.00 eV.", "The remaining notes are on the crystal's structure and ground state.", "The magnetic order is undecided, since the lowest states are too close to rank with confidence."]}, "run_times": {"this_property": ["Our DFT code, r²SCAN single point with density of states (12 atoms, 8×8×8 k-mesh, 15×15×15 k-mesh for the density of states, spin-polarised): 55 s on 16 vCPUs (AMD EPYC)."]}}